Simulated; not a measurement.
{"title": "AsH₂* + H* → AsH* + H₂(g), at two bonded surface atoms (Ge–AsH₂ and Ge–H) on otherwise H-covered Si(110)", "sort": "elimination from an adsorbed fragment", "process": "epitaxy on Si from the vapour, or its doping, pretreatment or contamination", "equation": "AsH₂* + H* → AsH* + H₂(g)", "surface": "H-covered Si(110): unreconstructed. Each dangling bond bears H, except at the reacting site. The site is two bonded surface atoms (Ge and Ge), of which the first bears AsH₂ and the second H. In the equation, * marks a group on the surface.", "series": [{"series": "elimination from an adsorbed fragment, as the reaction changes (crystal: Si; face: (110); cover of the other sites: H; site: two bonded surface atoms; site's atoms: Ge and Ge)", "what_changes": "the reaction", "here": "AsH₂* + H* → AsH* + H₂(g), at two bonded surface atoms (Ge–AsH₂ and Ge–H)"}, {"series": "elimination from an adsorbed fragment, as the face changes (reaction: AsH₂* + H* → AsH* + H₂(g); crystal: Si; cover of the other sites: H; site's atoms: Ge and Ge)", "what_changes": "the face", "here": "(110), at two bonded surface atoms (Ge–AsH₂ and Ge–H)"}, {"series": "elimination from an adsorbed fragment, as the site's atoms change (reaction: AsH₂* + H* → AsH* + H₂(g); crystal: Si; face: (110); cover of the other sites: H; site: two bonded surface atoms)", "what_changes": "the site's atoms", "here": "at two bonded surface atoms (Ge–AsH₂ and Ge–H)"}], "method": {"slab": "The slab has 5 atomic layers, and was built at the bulk's r²SCAN+rVV10 lattice constants. Its lowest layer is held, as is the underside's ending of H. The top's reconstruction and cover were chosen, and weren't tested against others. For this record DFT relaxed all but the 24 held atoms of the slab's 86 (Ge₂Si₅₈AsH₂₅), in a periodic cell of 11.53 by 10.87 Å at 90° (1.25 nm²) that is 25 Å high. Any DFT that went into making the slab beforehand, as for its lattice constants, was done in our DFT code, another plane-wave PAW code.", "dft": "Plane-wave PAW DFT in VASP 6.6.1, with a cutoff of 500 eV, a 2×2 mesh of k-points shifted from Γ by 0.5 and 0.5 of a step, Gaussian smearing of 0.02 eV and a dipole correction. Each gas is one molecule in a box, at the same cutoff. The PAW datasets are VASP's As_d, Ge_d, H_GW and Si, whose projectors are applied in real space on slabs. Structures were converged on r²SCAN+rVV10's own forces, to 0.03 eV/Å unless a doubt says otherwise, by our optimiser, in which a learned potential only chooses the next point. Each energy is then a single point from a fresh start, with its total moment held at a whole number. Where a closed shell on a slab had orbitals that polarise easily, or a narrow gap, a start with opposed moments was tried too, and a triplet if that won, if the gap was narrow or, in r²SCAN+rVV10, if one atom had filled and empty levels close together. A molecule with a small gap was tried at other total moments. Other methods began from r²SCAN+rVV10's moments, and on a slab kept an open shell's total. The lowest state is given, and that search can miss a lower one. The values in HSE06-D3(BJ), rev-vdW-DF2 and RPBE are such single points on r²SCAN+rVV10's structures, and not those methods' own minima or saddles. RPBE has no dispersion term, so can put a state that dispersion binds, as it does a large adsorbed molecule, far too high. Short launches in RPBE start each run, seed its spins, and print the charges of r²SCAN+rVV10's orbitals, which they then hold still. Their energies and forces, of which VASP can warn, aren't used.", "search": "Paths were searched with the potential PET-MAD (PET-MAD-S 1.6, learned from r²SCAN without spin), with D3(BJ) added. From 4 choices of reacting atoms it relaxed 96 poses with the bonds half made, tried to climb from 5 of them to saddles, and drove the bonds from 10 other starts, and found 10 paths, repeats included. The choices were of these sorts: the group's H leaves with the other site's H; the group's H leaves with the other site's H, and its As atom bonds to that site. 3 of the lowest paths were then tried in DFT. The record gives one that runs downhill from the gas if there is one, and otherwise the lowest, preferring those without side reactions. Each saddle has a negative curvature in DFT, and was followed down on both sides. A lower path, or another reaction altogether, may exist.", "zero_point_terms": "They are harmonic, from the vibrations of 9 atoms at and around the reacting bonds, with all the others held. Each is for r²SCAN+rVV10's own states, and needn't suit a method whose value is between others. DFT's are from central differences of 0.03 Å, which soften the turning of an X–H, so that a free H₂'s or HF's reads up to about 200i cm⁻¹. "}, "known_errors": ["This sort of step hasn't been checked against measurements. Where 17 of our saddles' energies from the gas were set against experiments, mostly for small molecules on silicon and metals, r²SCAN+rVV10 was off by 0.38 eV on average (70% of their mean size), and too low in 16. On the same structures the error was 0.30 eV (55%) in rev-vdW-DF2, 0.28 eV (51%) in RPBE. These checks, and any counts of repeated searches, are from calculations in our DFT code, another code. On our DFT code's structures for 81 cases, VASP's barriers and energies differed from that code's by a mean 0.016 eV in r²SCAN+rVV10 (1.4% of their mean size), by 0.009 eV or less in HSE06-D3(BJ) and RPBE (under 1%), and by 0.031 eV in rev-vdW-DF2 (3%). In the 38 quickest of 64 cases that were repeated whole, r²SCAN+rVV10's values differed by a median 0.013 eV (1%). But three of those searches ended with another path or site, and had values up to fourfold, or 1.5 eV, apart.", "In 94 random steps of this kind, a second search with two to four times the tries found a path more than 0.1 eV lower, or one with no barrier, in 6, where barriers averaged 1.0 eV. Six slower ones hadn't ended, and neither search can find a mechanism that wasn't among its routes.", "In our DFT code, a finer k-mesh moved barriers and reaction energies by under 0.01 eV on average (under 1%), and by 0.17 eV at most.", "Energies are electronic ones, extrapolated to no smearing, with no zero-point, thermal or entropy terms and no spin–orbit coupling. They hold for this slab and coverage, and the slab's size wasn't varied for this case."], "doubts": ["Some of these results are doubtful; see the notes after them."], "reacting_bonds": {"site_and_mechanism": "the group's H leaves with the other site's H", "bonds_to_form": ["H85–H83"], "bonds_to_break": ["As84–H85", "Ge2–H83"]}, "outcome": "One saddle was found on the path.", "values": [{"quantity": "barrier", "definition": "The energy of the saddle less that of the surface before the step.", "eV": {"r²SCAN+rVV10": 1.76, "HSE06-D3(BJ)": 1.85, "rev-vdW-DF2": 1.56, "RPBE": 1.6}, "agreement": "The slab's 3 methods with dispersion span 0.29 eV, or 16% of r²SCAN+rVV10's value.", "zero_point_term_to_add_eV": {"r²SCAN+rVV10": -0.1}}, {"quantity": "reverse barrier", "definition": "The energy of the saddle less that of the path's end.", "eV": {"r²SCAN+rVV10": 0.06, "HSE06-D3(BJ)": 0.07, "rev-vdW-DF2": -0.07, "RPBE": 0.06}, "agreement": "The slab's 3 methods with dispersion disagree on the sign, and span 0.14 eV.", "zero_point_term_to_add_eV": {"r²SCAN+rVV10": 0.04}}, {"quantity": "largest rise", "definition": "Each method's own largest rise from one state to a later one, between the reactants and the products, among the states that it calculated. In r²SCAN+rVV10 it's from the surface before the step to the saddle.", "eV": {"r²SCAN+rVV10": 1.76, "HSE06-D3(BJ)": 1.85, "rev-vdW-DF2": 1.7, "RPBE": 1.6}, "agreement": "The slab's 3 methods with dispersion span 0.15 eV, or 9% of r²SCAN+rVV10's value.", "zero_point_term_to_add_eV": {"r²SCAN+rVV10": -0.1}}, {"quantity": "reaction energy", "definition": "The energy of the products apart less that of the surface before the step. It's negative where the step releases energy. The surface after was relaxed from this path's end, and may not be in its lowest form.", "eV": {"r²SCAN+rVV10": 1.75, "HSE06-D3(BJ)": 1.84, "rev-vdW-DF2": 1.7, "RPBE": 1.51}, "agreement": "The slab's 3 methods with dispersion agree on the sign, and span 0.14 eV, or 8% of r²SCAN+rVV10's value. RPBE, without dispersion, has the same sign as r²SCAN+rVV10.", "zero_point_term_to_add_eV": {"r²SCAN+rVV10": -0.16}}, {"quantity": "reaction energy to the lowest product found", "definition": "The same equation's energy, to the lowest product of a separate search over sites and conformers, which a learned potential proposed and DFT relaxed. No path to that product was calculated. This case's series take this value. Its route or site, before it relaxed: the group's H leaves with the other site's H, and its As atom bonds to that site. In it Ge2 is bonded to Si4, Si14, Ge5 and As84; As84 is bonded to H86, Ge2 and Ge5.", "eV": {"r²SCAN+rVV10": 1.28, "HSE06-D3(BJ)": 1.39, "rev-vdW-DF2": 1.16, "RPBE": 1.03}, "agreement": "The slab's 3 methods with dispersion agree on the sign, and span 0.23 eV, or 18% of r²SCAN+rVV10's value. RPBE, without dispersion, has the same sign as r²SCAN+rVV10."}, {"quantity": "reaction energy before anything leaves", "definition": "The energy of the path's end less that of the surface before the step.", "eV": {"r²SCAN+rVV10": 1.7, "HSE06-D3(BJ)": 1.77, "rev-vdW-DF2": 1.63, "RPBE": 1.53}, "agreement": "The slab's 3 methods with dispersion agree on the sign, and span 0.14 eV, or 8% of r²SCAN+rVV10's value. RPBE, without dispersion, has the same sign as r²SCAN+rVV10.", "zero_point_term_to_add_eV": {"r²SCAN+rVV10": -0.14}}, {"quantity": "desorption energy of what leaves", "definition": "The energy of the products apart less that of the path's end. It includes the surface's relaxation afterwards, and no barrier to it was searched for.", "eV": {"r²SCAN+rVV10": 0.04, "HSE06-D3(BJ)": 0.07, "rev-vdW-DF2": 0.07, "RPBE": -0.02}, "agreement": "The slab's 3 methods with dispersion agree on the sign, and span 0.03 eV.", "zero_point_term_to_add_eV": {"r²SCAN+rVV10": -0.02}}], "rate_constants": {"about": "log₁₀ of rates in s⁻¹ over one saddle at one site, by harmonic transition-state theory. Each takes its method's energies, and r²SCAN+rVV10's quantum vibrations of the atoms that the zero-point terms cover, with those under 50 cm⁻¹ raised to that. The spread is that of the methods with dispersion. It isn't the whole error, since tunnelling, other paths, anharmonic motion and the other atoms' entropy are left out. None is given where a barrier is too low for the theory, or from a molecule that the method binds by under 3kT. They haven't been checked against measurements, and aren't rates of growth or etching.", "tables": [{"of": "From the surface before the step over the saddle.", "rates": [{"celsius": 400, "log10_per_second": {"r²SCAN+rVV10": 1.0, "HSE06-D3(BJ)": 0.4, "rev-vdW-DF2": 2.5, "RPBE": 2.3}, "spread_in_decades": 2.1}, {"celsius": 600, "log10_per_second": {"r²SCAN+rVV10": 4.0, "HSE06-D3(BJ)": 3.5, "rev-vdW-DF2": 5.2, "RPBE": 5.0}, "spread_in_decades": 1.7}, {"celsius": 800, "log10_per_second": {"r²SCAN+rVV10": 5.9, "HSE06-D3(BJ)": 5.5, "rev-vdW-DF2": 6.9, "RPBE": 6.7}, "spread_in_decades": 1.4}, {"celsius": 1000, "log10_per_second": {"r²SCAN+rVV10": 7.2, "HSE06-D3(BJ)": 6.9, "rev-vdW-DF2": 8.0, "RPBE": 7.9}, "spread_in_decades": 1.1}]}]}, "notes": ["In rev-vdW-DF2 the atoms' moments differ much from r²SCAN+rVV10's in the saddle.", "HSE06-D3(BJ)'s exact exchange is on VASP's coarser grid (PRECFOCK = Fast). "], "states": {"about": "All of these are r²SCAN+rVV10's, unless a key names another method. An atom's number is its place in the cell, and a bonded neighbour is any atom within about 1.3 times the sum of the covalent radii, which at a saddle can be a mere contact. Energies count from the surface before the step, with any arriving gas far away. An imaginary wavenumber is from DFT's curvature along a direction that the optimiser's model gave, so its size is roughly a lower limit. Stiff vibrations are the harmonic ones above 1300 cm⁻¹, of the atoms around the reacting bonds alone. An atom's moment is that within its Voronoi cell. A slab's gap and edges are those of the whole thin slab at its k-points, surface states and underside included, so they aren't the material's own. Those points omit Γ, so they can overstate even the slab's gap, and serve only to compare states. Where a molecule has no bound empty level, its LUMO is a state of its box. The dipole is the whole cell's, and is positive where its positive end is on top. Bader's charges are left out where their basins were doubtful, and on a slab with covalent bonds between like atoms, where their signs can mislead. Hirshfeld's are on another scale, and are usually several times smaller. ", "in_order": [{"state": "the surface before the step", "is": "a minimum", "energy_eV": 0.0, "lengths_Å": {"H85–H83": 3.54, "As84–H85": 1.52, "Ge2–H83": 1.54}, "stiff_vibrations_per_cm": [2056, 2144, 2147, 2166], "bonded_neighbours_Å": {"Ge2": "H83 1.54, Si4 2.37, Si14 2.38, Ge5 2.41", "H83": "Ge2 1.54", "As84": "H85 1.52, H86 1.52, Ge5 2.46", "H85": "As84 1.52"}, "hirshfeld_charges_e": {"Ge2": 0.04, "H83": -0.06, "As84": 0.07, "H85": -0.03}, "gap_eV": {"r²SCAN+rVV10": 2.04, "HSE06-D3(BJ)": 2.47}, "band_edges_from_the_vacuum_eV": {"r²SCAN+rVV10": {"highest_filled": -5.29, "lowest_empty": -3.25}, "HSE06-D3(BJ)": {"highest_filled": -5.54, "lowest_empty": -3.07}}, "dipole_e_Å": 0.0}, {"state": "the path's start", "is": "a minimum", "energy_eV": 0.0, "lengths_Å": {"H85–H83": 3.17, "As84–H85": 1.53, "Ge2–H83": 1.54}}, {"state": "the saddle", "is": "a saddle", "energy_eV": 1.76, "lengths_Å": {"H85–H83": 0.78, "As84–H85": 2.42, "Ge2–H83": 2.37}, "angles_deg": {"As84–H85–H83": 139, "Ge2–H83–H85": 123}, "imaginary_wavenumber_per_cm": 255, "stiff_vibrations_per_cm": [2130, 2145, 3526], "bonded_neighbours_Å": {"Ge2": "Si4 2.37, Si14 2.39, Ge5 2.43", "H83": "H85 0.78", "As84": "H86 1.53, Ge5 2.40", "H85": "H83 0.78"}, "hirshfeld_charges_e": {"Ge2": 0.05, "H83": -0.03, "As84": 0.07, "H85": -0.03}, "moments_muB": {"cell": 0.0, "As84": -0.48, "Ge2": 0.36}, "gap_eV": {"r²SCAN+rVV10": 1.13, "HSE06-D3(BJ)": 1.5}, "dipole_e_Å": -0.07}, {"state": "the path's end", "is": "a minimum", "energy_eV": 1.7, "lengths_Å": {"H85–H83": 0.75, "As84–H85": 3.3, "Ge2–H83": 3.27}, "stiff_vibrations_per_cm": [2132, 2148, 4314], "bonded_neighbours_Å": {"Ge2": "Si4 2.37, Si14 2.38, Ge5 2.43", "H83": "H85 0.75", "As84": "H86 1.53, Ge5 2.42", "H85": "H83 0.75"}, "hirshfeld_charges_e": {"Ge2": 0.02, "H83": -0.01, "As84": 0.07, "H85": -0.01}, "moments_muB": {"cell": 0.0, "As84": -0.69, "Ge2": 0.53}, "gap_eV": {"r²SCAN+rVV10": 1.03, "HSE06-D3(BJ)": 1.42}, "dipole_e_Å": -0.05}, {"state": "the surface after the step", "is": "a minimum", "stiff_vibrations_per_cm": [2134, 2149], "bonded_neighbours_Å": {"Ge2": "Si4 2.37, Si14 2.38, Ge5 2.43", "As84": "H86 1.53, Ge5 2.42"}, "hirshfeld_charges_e": {"Ge2": 0.01, "As84": 0.06}, "moments_muB": {"cell": 0.0, "As84": -0.74, "Ge2": 0.57}, "gap_eV": {"r²SCAN+rVV10": 1.02, "HSE06-D3(BJ)": 1.41}, "band_edges_from_the_vacuum_eV": {"r²SCAN+rVV10": {"highest_filled": -5.1, "lowest_empty": -4.07}, "HSE06-D3(BJ)": {"highest_filled": -5.26, "lowest_empty": -3.85}}, "dipole_e_Å": -0.06}, {"state": "the leaving gas", "is": "a molecule of H₂", "lengths_Å": {"H85–H83": 0.74}, "stiff_vibrations_per_cm": [4376], "bonded_neighbours_Å": {"H83": "H85 0.74", "H85": "H83 0.74"}, "hirshfeld_charges_e": {"H83": 0.0, "H85": 0.0}, "homo_lumo_gap_eV": {"r²SCAN+rVV10": 10.86, "HSE06-D3(BJ)": 11.46}}]}, "structures": {"about": "Positions in Å of the reacting groups and the atoms that hold them, with the vacuum along +z. The slab is periodic in its plane, so two bonded atoms may be printed a cell apart. The minima and saddles are r²SCAN+rVV10's.", "the path's start": "Ge2 3.82 1.34 14.89; Si4 1.89 2.72 14.88; Ge5 5.81 2.70 14.93; Si14 3.84 -0.03 12.94; H83 3.81 0.44 16.14; As84 5.77 3.87 17.09; H85 5.53 2.54 17.79; H86 7.28 3.73 17.26", "the saddle": "Ge2 3.85 1.36 14.88; Si4 1.91 2.73 14.88; Ge5 5.85 2.75 14.96; Si14 3.84 -0.03 12.94; H83 4.17 1.44 17.23; As84 5.79 4.02 17.00; H85 4.52 2.04 17.59; H86 7.07 3.34 17.47", "the path's end": "Ge2 3.82 1.35 14.90; Si4 1.90 2.73 14.89; Ge5 5.82 2.73 14.98; Si14 3.84 -0.01 12.95; H83 4.99 0.51 17.84; As84 5.86 4.08 16.98; H85 5.29 1.08 18.23; H86 7.27 3.58 17.32"}, "notes_on_the_results": {"doubts": ["On this path the group's As atom doesn't bond to the site that has lost its H. So the path's reaction energy, and any reverse barrier, are those of a form that lies well above the lowest product."]}, "run_times": ["relaxations with the learned potential PET-MAD and D3(BJ) (86 atoms): 28 s on 8 vCPUs (AMD EPYC).", "search for the step's paths with the learned potential PET-MAD and D3(BJ) (86 atoms): 1,724 s on 16 vCPUs (AMD EPYC).", "r²SCAN+rVV10 relaxation in VASP, with the learned potential PET-MAD choosing the steps, 3 runs (84 to 86 atoms): 337 to 1,286 s each on 32 vCPUs (AMD EPYC, Intel Xeon).", "r²SCAN+rVV10 single point in VASP, after a rough start in RPBE, 10 runs (84 to 86 atoms): 364 to 2,411 s each on 32 vCPUs (AMD EPYC, Intel Xeon).", "r²SCAN+rVV10 search for saddles and their ends in VASP, with the learned potential PET-MAD choosing the steps, 2 runs (86 atoms): 14,109 to 25,101 s each on 32 vCPUs (AMD EPYC).", "r²SCAN+rVV10 relaxation of a molecule in VASP, with the learned potential PET-MAD choosing the steps (2 atoms): 59 s on 8 vCPUs (AMD EPYC).", "r²SCAN+rVV10 single point of a molecule in VASP, after a rough start in RPBE (2 atoms): 85 s on 8 vCPUs (AMD EPYC).", "rev-vdW-DF2 single point of a molecule in VASP, after a rough start in RPBE (2 atoms): 53 s on 8 vCPUs (AMD EPYC).", "RPBE single point of a molecule in VASP, after a rough start in RPBE (2 atoms): 24 s on 8 vCPUs (AMD EPYC).", "HSE06-D3(BJ) single point of a molecule in VASP, after a rough start in RPBE (2 atoms): 38 s on 8 vCPUs (AMD EPYC).", "rev-vdW-DF2 single point in VASP, after a rough start in RPBE, 2 runs (84 to 86 atoms): 231 to 682 s each on 16 vCPUs (AMD EPYC, Intel Xeon).", "RPBE single point in VASP, after a rough start in RPBE, 2 runs (84 to 86 atoms): 205 to 410 s each on 16 vCPUs (AMD EPYC).", "HSE06-D3(BJ) single point in VASP, after a rough start in RPBE, 5 runs (84 to 86 atoms): 998 to 2,677 s each on 32 vCPUs (AMD EPYC, Intel Xeon).", "rev-vdW-DF2 single point in VASP, after a rough start in RPBE, 3 runs (84 to 86 atoms): 343 to 999 s each on 32 vCPUs (AMD EPYC).", "RPBE single point in VASP, after a rough start in RPBE, 3 runs (84 to 86 atoms): 262 to 313 s each on 32 vCPUs (AMD EPYC).", "r²SCAN+rVV10 force constants by finite differences in VASP, 4 runs (84 to 86 atoms): 5,830 to 7,596 s each on 32 vCPUs (AMD EPYC, Intel Xeon).", "r²SCAN+rVV10 force constants by finite differences in VASP (2 atoms): 346 s on 8 vCPUs (AMD EPYC).", "search for the lowest product with the learned potential PET-MAD and D3(BJ) (86 atoms): 257 s on 16 vCPUs (AMD EPYC)."]}